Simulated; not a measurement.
{"formula": "La2Pt3CuP4", "space_group": "P-4m2", "property": "Bader charges", "method": {"name": "r²SCAN, with Bader's analysis of the density", "program": "our DFT code", "known_error": "In our tests on over 100 crystals, our DFT code's and VASP's mean charges of an element differed by 0.01 e in the median, and by about 0.3 e at most, in perchlorates, where our DFT code's match a calculation with all the electrons."}, "notes": ["Sites are numbered by element in the order of the structure's list, and are given only where an element's atoms differ by 0.05 e or more.", "A Bader charge is not an oxidation state: in a salt it's usually smaller, and in an alloy it also counts how the atoms share the space.", "Our own script averages the atoms' charges, and gives any maximum of the density on a bond between two like atoms of a non-metal or metalloid to those atoms.", "Electrons between the atoms, as in an electride, count as an atom's unless the density has a maximum there.", "The values leave out spin–orbit coupling."], "structure": {"cell": {"a": 4.33, "c": 9.491}, "sites": [["La", "2g", 0, 0.5, 0.2507], ["Pt", "1a", 0, 0, 0], ["Pt", "2g", 0, 0.5, 0.612], ["Cu", "1b", 0.5, 0.5, 0], ["P", "1c", 0.5, 0.5, 0.5], ["P", "1d", 0, 0, 0.5], ["P", "2g", 0, 0.5, 0.8711]], "relaxed_in": "r²SCAN", "starting_structure": "a calculated one from the Alexandria database"}, "values": {"mean_charges_e": {"La": 1.66, "Pt": -0.69, "Cu": 0.2, "P": -0.36}, "charges_of_unlike_sites_e": {"P1": -0.15, "P2": -0.15, "P3": -0.58}, "mean_basin_volumes_Å3": {"La": 20.0, "Pt": 19.8, "Cu": 12.9, "P": 16.3}}, "ground_state": {"method": "r²SCAN", "program": "our DFT code", "energy_above_hull_meV_per_atom": 82, "magnetic_order": "none"}, "run_times": {"this_property": ["Our DFT code, r²SCAN single point with Bader charges (10 atoms, 486 k-points): 38 s on 4 vCPUs (AMD EPYC)."]}}